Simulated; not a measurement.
{"formula": "LaY3O6", "space_group": "C2", "property": "surface energy and band edges", "of": {"face": "(2 0 -1)", "terminations": ["YO3, with 2 La at 0.21 Å beneath it as cut", "LaO2, with Y2O at 0.23 Å beneath it as cut"]}, "method": {"name": "r²SCAN on a slab, with HSE06 for the band edges that are marked so", "program": "dft", "known_error": "In our tests on ten faces, ionisation energies were on average 0.4 eV off in HSE06 and 0.8 in r²SCAN, and up to 1.1 and 1.7 too low (MgO), and seven faces' affinities 0.3 and 0.4 eV off on average, and up to 0.9 and 1.2; the surface energy is untested."}, "notes": ["The band edges are the crystal's own, and leave out the face's states in the gap, which either side may hold.", "The cut breaks 8.5 Y–O (2.27 to 2.35 Å) and 6.1 La–O (2.34 to 2.46 Å) bonds per nm², for the two new faces together.", "The slab's two sides differ, so its energy and stress are their means, and any pair of numbers is in the order of the terminations.", "The slab is bare and stoichiometric. A learned potential (PET-OMat) chose its cut and starting positions, from which r²SCAN relaxed it, with its middle held. A reconstruction may have been missed.", "The remaining notes are on the crystal's structure and ground state.", "The gap in r²SCAN is typically 20 to 30% too narrow, by our tests."], "caution": "Some of these results are doubtful; see the notes after them.", "structure": {"cell": {"a": 15.293, "b": 10.789, "c": 10.785, "beta": 134.85}, "sites": [["La", "2a", 0, 0, 0], ["La", "2a", 0, 0.4939, 0], ["La", "4c", 0.03, 0.7764, 0.2831], ["Y", "2b", 0, 0.0609, 0.5], ["Y", "2b", 0, 0.5543, 0.5], ["Y", "4c", 0.0344, 0.2758, 0.7812], ["Y", "4c", 0.2415, 0.2789, 0.7386], ["Y", "4c", 0.2485, 0.5261, 0.9667], ["Y", "4c", 0.2487, 0.0262, 0.5339], ["Y", "4c", 0.2497, 0.2742, 0.249], ["O", "4c", 0.1056, 0.4049, 0.7045], ["O", "4c", 0.114, 0.1517, 0.0087], ["O", "4c", 0.1152, 0.1755, 0.4747], ["O", "4c", 0.1156, 0.9096, 0.5266], ["O", "4c", 0.1232, 0.3699, 0.2684], ["O", "4c", 0.1227, 0.6482, 0.2189], ["O", "4c", 0.123, 0.6698, 0.7568], ["O", "4c", 0.1317, 0.8761, 0.993], ["O", "4c", 0.1519, 0.1361, 0.7811], ["O", "4c", 0.1534, 0.6302, 0.5256], ["O", "4c", 0.1565, 0.4112, 0.0219], ["O", "4c", 0.1591, 0.9171, 0.2917]], "relaxed_in": "r²SCAN", "starting_structure": "a guess, made by putting other elements into another crystal's structure, and relaxing or resizing it with learned potentials", "slab": {"atoms": 120, "thickness_A": 22.9, "surface_cell": {"a": 9.36, "b": 9.36, "gamma": 109.6}}}, "values": {"mean_surface_energy_J_per_m2": 1.12, "ionisation_energy_eV": [4.61, 4.9], "electron_affinity_eV": [0.44, 0.74], "ionisation_energy_hse06_eV": [5.26, 5.56], "electron_affinity_hse06_eV": [0.07, 0.37], "filled_surface_states_above_valence_top_eV": 0.24, "empty_surface_states_below_conduction_bottom_eV": 0.58, "mean_tensile_surface_stress_averaged_over_directions_N_per_m": 0.6, "outer_atoms_move_out_from_slab_middle_A": [{"Y": -0.35, "O": {"least": -0.18, "greatest": -0.06}}, {"La": -0.04, "O": -0.08}]}, "ground_state": {"method": "r²SCAN", "program": "dft", "energy_above_hull_meV_per_atom": 22, "magnetic_order": "none"}, "notes_on_the_results": {"notes": ["The lowest of the face's empty states lies only 1.02 eV under the lower of the two vacuum levels. If it's on that side, it may reach well outside the face."]}, "run_times": {"this_property": ["The learned potential PET-OMat, first guess at the structure, which DFT may not use (40 atoms): 14 s on 4 vCPUs (AMD EPYC).", "The learned potential PET-OMat, screening and relaxations of candidate slabs, 6 runs: from 52 s (at most 128 atoms, 1 face) to 12 min (at most 128 atoms, 12 faces) on 16 vCPUs (Intel Xeon), summing to 23 min.", "r²SCAN single point, 22 runs: from 18 s (40 atoms, 36 k-points) to 4.9 min (240 atoms, 4 k-points, cell with vacuum) on 16 vCPUs (AMD EPYC), summing to 32 min.", "r²SCAN relaxation in a fixed cell, 6 runs (4 k-points, cell with vacuum): from 39 s (80 atoms, 5 steps) to 95 s (120 atoms, 6 steps) on 16 vCPUs (AMD EPYC), summing to 6.7 min.", "r²SCAN single point with band energies, 3 runs (120 atoms, 9 k-points, bands at 14 k-points, cell with vacuum): 3.4 to 3.9 min each on 16 vCPUs (AMD EPYC), summing to 11 min.", "r²SCAN single point with band energies, 2 runs (40 atoms, bands at 1 k-point): 36 s (2×2×2 k-mesh) and 53 s (16 k-points) on 4 vCPUs (AMD EPYC).", "HSE06 single point with band energies (40 atoms, 2×2×2 k-mesh, bands at 1 k-point): 38 s on 16 vCPUs (AMD EPYC).", "HSE06 single point, 3 runs (80 atoms, 4 k-points, cell with vacuum): 41 to 60 min each on 32 vCPUs (AMD EPYC), summing to 2.5 h.", "Together these used 99 vCPU-hours.", "These runs were for 8 cuts of its faces together."]}}